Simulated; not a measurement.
{"material": "amorphous SiO₂/largely crystalline HfO₂ with an oxide layer of 50% Ag and 50% V", "family": "dipole layers between amorphous silica and largely crystalline hafnia", "design": {"dopant": "Ag", "codopant": "V", "share": 50}, "added_cations_1e14_per_cm2": {"Ag": 3.63, "V": 3.63}, "method": "Learned potentials made this structure. NEP89 quenched the two films, and PET-MAD relaxed them, and then, with every mass set to 25 u, melted the middle of the stack at 5000 K, held it at 3200 K for 4.5 ps, cooled it to 1400 K in 9 ps and then to 100 K, and relaxed it. r²SCAN at 500 eV (PAW, Γ point, dipole correction) then relaxed it for up to 12 steps, towards 0.12 eV/Å. Atoms tagged 0 stayed where the potentials put them, and those tagged 2 moved as one body. The undoped stacks' and crystalline oxides' values were calculated beforehand in the DFT code, with the same PAW files. A threshold shift is the vacuum step of a blank, which is the same stack with a layer of HfO₂, less this stack's.", "check_against_measurements": "This method missed its check: for six elements, differences between mean shifts were 0.32 V off, where 0.25 was allowed and predicting no change gives 0.44. That supports a large change's direction, and not its size. The other quantities are unchecked. No measured shift was compared for Ag. No measured shift was compared for V.", "limits": "There is no silicon channel, gate metal or fixed charge, and the layer was put at the interface by hand. The potentials have no explicit long-range electrostatics. PET-MAD's energies favour large dipoles more than r²SCAN's do, so it probably exaggerates differences between layers. The slab's free faces can set its gap. The melt's height is fixed by an assumed volume for each oxide, which the added thickness mostly repeats.", "note": "This is one small glass. Its step scatters from glass to glass by 0.6 to 1.2 V, depending on the layer, so only the mean of many is a prediction. A state's shares are as the DFT code divides it among the atoms, and another division would give other shares.", "zero_of_the_shifts": "The blank only adds HfO₂ to HfO₂, which should shift nothing, yet its vacuum step lies 0.26 ± 0.05 V from that of the stack with no layer, for an unknown cause. So the zero of these shifts is unsure by about that much, and those from the blank were mostly more negative than the measured ones.", "threshold_shift_of_all_cells_V": {"mean": -0.588, "standard_error": 0.077, "cells": 123, "mean_from_the_stack_with_no_layer": -0.32}, "r2SCAN": {"vacuum_step_hafnia_less_silica_eV": -2.419, "slab_gap_eV": 0.399, "highest_filled_state_shares": {"O": 0.32, "Si": 0.02, "Hf": 0.0, "Ag": 0.65, "V": 0.01}, "lowest_empty_state_shares": {"O": 0.27, "Si": 0.0, "Hf": 0.03, "Ag": 0.0, "V": 0.7}, "threshold_shift_V": 1.453, "largest_force_left_eV_per_angstrom": 0.107, "dopants": {"Ag": {"effective_coordination_number": 3.77, "oxygen_bond_angstrom": 2.34, "share_of_its_oxygens_on_Si": 0.73, "share_of_its_oxygens_on_Hf": 0.53}, "V": {"effective_coordination_number": 3.85, "oxygen_bond_angstrom": 1.732, "share_of_its_oxygens_on_Si": 0.27, "share_of_its_oxygens_on_Hf": 0.4}}, "Si_O_Si_bridges": 40, "oxygens_on_one_Si": 16, "O_O_bonds": 0}, "HSE06_on_that_structure": {"vacuum_step_hafnia_less_silica_eV": -2.615, "slab_gap_eV": 1.519}, "structure_from_the_learned_potentials": {"cell_angstrom": [10.5, 10.5, 29.0], "elements": "O Si Si Si O O O Si O O O O O O O Si O O Si Si O O Si O O Si O O Si O Si O Si O Si O O O Si O O O O O Si Si O O O Si O O O O Si O O Si O O O O O Si O Si O Si Si Si O O O O Hf O O O Hf Hf O Hf O Hf Hf O O Hf O O O O Hf O O O O Hf Hf O O O Hf O O Hf O O O O Hf O Hf Hf O O Hf Hf Hf O O O O O O O O O Hf O O Hf Hf Hf Hf O O O O Hf O O O O Ag Ag V O Ag O O O V O O O O Ag O V O V O O", "tags": "00010101100101010011101101110001011110000001000010010101011110101100010112121211111222221212111212222222112122211212121121221211112122121122211111111111111111111111", "positions_angstrom": [[7.743, 0.365, 5.426], [9.655, 6.299, 8.044], [7.18, 1.645, 6.301], [10.294, 6.703, 10.744], [1.966, 5.513, 5.628], [2.732, 3.991, 9.575], [10.245, 7.582, 7.259], [1.898, 9.102, 10.131], [1.358, 0.021, 10.734], [6.762, 8.245, 5.231], [7.498, 1.3, 7.879], [9.445, 0.47, 9.947], [8.402, 5.485, 7.394], [6.373, 9.444, 18.425], [0.429, 5.288, 7.966], [6.752, 6.186, 15.444], [3.124, 0.401, 6.652], [3.268, 7.054, 7.39], [1.495, 7.779, 14.537], [3.014, 4.588, 11.059], [6.973, 5.618, 11.127], [9.973, 4.476, 5.674], [5.43, 5.877, 11.006], [4.918, 7.061, 12.07], [5.882, 6.712, 7.219], [3.341, 7.486, 11.98], [8.379, 9.759, 12.226], [7.085, 10.162, 10.008], [1.796, 0.036, 7.522], [5.55, 1.588, 6.101], [4.544, 6.226, 7.977], [0.824, 7.915, 10.368], [3.195, 3.532, 8.069], [9.227, 6.748, 9.515], [0.472, 3.813, 11.523], [9.95, 3.892, 12.75], [0.368, 5.167, 10.652], [1.057, 1.199, 8.417], [6.973, 10.341, 8.428], [4.412, 6.795, 5.092], [4.245, 4.676, 7.594], [9.366, 8.758, 5.24], [4.045, 2.17, 8.177], [4.597, 4.49, 11.376], [7.913, 9.271, 5.82], [8.308, 4.665, 5.997], [7.144, 5.593, 5.193], [2.264, 9.379, 8.568], [2.039, 3.763, 12.097], [2.872, 6.86, 5.812], [5.365, 10.351, 8.07], [4.835, 6.375, 9.553], [7.734, 9.245, 7.469], [3.24, 8.7, 10.923], [6.051, 6.814, 5.607], [0.308, 2.521, 10.598], [7.751, 3.126, 5.971], [8.213, 0.323, 10.986], [5.181, 6.5, 15.197], [0.39, 8.999, 14.687], [3.593, 1.726, 15.727], [1.903, 3.441, 7.057], [9.633, 6.859, 12.18], [0.908, 4.65, 6.534], [2.645, 6.146, 11.374], [2.246, 1.854, 16.657], [0.64, 10.018, 6.551], [0.274, 8.526, 6.06], [4.538, 0.976, 7.219], [0.44, 1.083, 9.92], [1.712, 7.989, 5.422], [7.822, 1.569, 11.913], [7.93, 5.61, 18.588], [2.151, 5.799, 22.087], [9.847, 2.345, 19.839], [10.124, 2.304, 21.88], [3.608, 8.604, 18.1], [2.152, 9.3, 22.09], [4.184, 2.128, 19.812], [9.574, 5.772, 19.788], [8.684, 0.476, 19.669], [4.246, 6.125, 19.9], [5.922, 7.484, 20.283], [3.618, 9.298, 23.487], [6.282, 0.555, 22.385], [7.397, 2.306, 22.088], [4.87, 5.804, 21.903], [6.282, 7.553, 22.386], [7.35, 7.294, 16.475], [4.913, 0.552, 23.86], [7.469, 9.424, 14.492], [7.728, 4.055, 23.904], [10.058, 9.442, 19.779], [0.939, 3.736, 20.047], [9.503, 4.504, 15.485], [7.395, 9.305, 22.09], [2.576, 7.957, 13.325], [3.618, 2.298, 23.487], [8.874, 2.304, 23.468], [10.167, 7.554, 23.835], [7.726, 0.556, 23.903], [10.123, 5.803, 21.88], [3.616, 5.798, 23.485], [4.869, 9.304, 21.904], [5.769, 2.508, 18.738], [3.864, 6.767, 16.606], [2.47, 7.548, 23.904], [10.436, 5.081, 18.095], [2.47, 4.049, 23.903], [4.913, 7.55, 23.86], [1.038, 0.549, 22.368], [8.827, 3.985, 20.326], [9.497, 5.536, 13.793], [1.038, 4.048, 22.365], [3.169, 4.929, 16.642], [2.469, 0.548, 23.908], [7.067, 7.477, 18.405], [8.874, 5.802, 23.468], [1.896, 4.258, 18.202], [0.725, 6.379, 14.341], [10.168, 4.05, 23.836], [6.269, 1.012, 16.617], [10.165, 0.553, 23.836], [4.913, 4.052, 23.861], [8.761, 7.811, 19.519], [4.87, 2.305, 21.904], [5.96, 0.59, 20.294], [3.449, 0.309, 19.812], [4.784, 9.385, 19.789], [1.231, 0.619, 16.325], [2.152, 2.297, 22.089], [7.061, 0.95, 18.505], [1.037, 7.55, 22.365], [8.873, 9.303, 23.468], [8.622, 4.268, 17.164], [7.396, 5.804, 22.088], [0.956, 9.075, 18.339], [3.646, 4.204, 19.705], [7.728, 7.553, 23.902], [6.282, 4.054, 22.386], [10.123, 9.303, 21.88], [3.304, 7.863, 20.385], [0.631, 0.646, 20.275], [0.736, 7.549, 20.259], [5.061, 3.611, 16.811], [1.87, 4.291, 14.573], [7.779, 0.254, 13.696], [4.688, 9.692, 15.434], [7.377, 7.729, 12.199], [2.305, 7.727, 15.911], [5.208, 6.402, 18.169], [1.289, 3.162, 16.531], [10.277, 10.338, 15.669], [2.762, 2.246, 18.19], [6.139, 1.046, 13.946], [7.619, 6.162, 14.088], [2.448, 6.317, 18.562], [7.409, 3.604, 11.566], [9.346, 9.912, 16.919], [2.161, 8.03, 18.925], [9.247, 0.834, 14.618], [5.13, 0.715, 15.382], [6.905, 4.711, 16.179], [8.665, 2.429, 18.021]]}, "structure_after_r2SCAN": {"cell_angstrom": [10.5, 10.5, 29.0], "elements": "O Si Si Si O O O Si O O O O O O O Si O O Si Si O O Si O O Si O O Si O Si O Si O Si O O O Si O O O O O Si Si O O O Si O O O O Si O O Si O O O O O Si O Si O Si Si Si O O O O Hf O O O Hf Hf O Hf O Hf Hf O O Hf O O O O Hf O O O O Hf Hf O O O Hf O O Hf O O O O Hf O Hf Hf O O Hf Hf Hf O O O O O O O O O Hf O O Hf Hf Hf Hf O O O O Hf O O O O Ag Ag V O Ag O O O V O O O O Ag O V O V O O", "tags": "00010101100101010011101101110001011110000001000010010101011110101100010112121211111222221212111212222222112122211212121121221211112122121122211111111111111111111111", "positions_angstrom": [[7.743, 0.365, 5.426], [9.655, 6.299, 8.044], [7.18, 1.645, 6.301], [10.402, 6.654, 10.744], [1.966, 5.513, 5.628], [2.744, 3.998, 9.571], [10.245, 7.582, 7.259], [1.975, 9.07, 10.135], [1.441, -0.01, 10.748], [6.762, 8.245, 5.231], [7.498, 1.3, 7.879], [9.514, 0.371, 9.937], [8.402, 5.485, 7.394], [6.927, 9.216, 18.585], [0.429, 5.288, 7.966], [7.189, 5.975, 15.579], [3.124, 0.401, 6.652], [3.268, 7.054, 7.39], [1.917, 7.621, 14.59], [3.076, 4.559, 11.056], [7.067, 5.449, 11.041], [9.973, 4.476, 5.674], [5.533, 5.765, 10.947], [5.086, 6.98, 12.011], [5.882, 6.712, 7.219], [3.523, 7.446, 11.952], [8.574, 9.572, 12.154], [7.109, 10.182, 10.018], [1.796, 0.036, 7.522], [5.55, 1.588, 6.101], [4.544, 6.226, 7.977], [0.925, 7.864, 10.364], [3.195, 3.532, 8.069], [9.296, 6.726, 9.547], [0.56, 3.752, 11.512], [10.057, 3.834, 12.758], [0.455, 5.111, 10.646], [1.057, 1.199, 8.417], [6.973, 10.341, 8.428], [4.412, 6.795, 5.092], [4.245, 4.676, 7.594], [9.366, 8.758, 5.24], [4.045, 2.17, 8.177], [4.659, 4.417, 11.343], [7.913, 9.271, 5.82], [8.308, 4.665, 5.997], [7.144, 5.593, 5.193], [2.264, 9.379, 8.568], [2.12, 3.703, 12.08], [2.872, 6.86, 5.812], [5.365, 10.351, 8.07], [4.873, 6.331, 9.547], [7.734, 9.245, 7.469], [3.338, 8.652, 10.894], [6.051, 6.814, 5.607], [0.334, 2.457, 10.614], [7.751, 3.126, 5.971], [8.302, 0.218, 10.995], [5.619, 6.278, 15.352], [0.794, 8.807, 14.865], [4.094, 1.353, 15.957], [1.903, 3.441, 7.057], [9.816, 6.796, 12.22], [0.908, 4.65, 6.534], [2.744, 6.116, 11.434], [2.713, 1.598, 16.808], [0.64, 10.018, 6.551], [0.274, 8.526, 6.06], [4.538, 0.976, 7.219], [0.489, 1.026, 9.929], [1.712, 7.989, 5.422], [8.005, 1.41, 12.019], [8.489, 5.376, 18.69], [2.678, 5.604, 22.223], [10.356, 2.144, 19.967], [10.651, 2.108, 22.016], [4.096, 8.418, 18.241], [2.678, 9.104, 22.226], [4.71, 1.923, 19.926], [10.121, 5.468, 19.916], [9.208, 0.283, 19.805], [4.767, 5.918, 20.031], [6.47, 7.265, 20.425], [4.144, 9.103, 23.623], [6.808, 0.36, 22.521], [7.924, 2.111, 22.224], [5.396, 5.609, 22.039], [6.808, 7.358, 22.522], [7.825, 7.061, 16.614], [5.439, 0.357, 23.996], [7.962, 9.056, 14.483], [8.254, 3.86, 24.04], [10.557, 9.24, 19.914], [1.388, 3.662, 20.237], [10.011, 4.462, 15.552], [7.921, 9.11, 22.226], [2.926, 7.964, 13.365], [4.144, 2.102, 23.623], [9.401, 2.108, 23.604], [10.693, 7.358, 23.971], [8.253, 0.361, 24.039], [10.649, 5.607, 22.016], [4.143, 5.603, 23.621], [5.396, 9.108, 22.04], [6.241, 2.25, 18.78], [4.339, 6.637, 16.75], [2.996, 7.352, 24.04], [10.962, 4.8, 18.194], [2.996, 3.853, 24.039], [5.439, 7.354, 23.996], [1.564, 0.353, 22.504], [9.287, 3.742, 20.479], [9.833, 5.477, 13.82], [1.564, 3.853, 22.501], [3.712, 4.757, 16.842], [2.996, 0.353, 24.044], [7.609, 7.244, 18.553], [9.401, 5.607, 23.604], [2.443, 4.058, 18.293], [1.138, 6.262, 14.248], [10.694, 3.855, 23.972], [6.817, 0.701, 16.717], [10.692, 0.358, 23.972], [5.439, 3.857, 23.998], [9.333, 7.563, 19.66], [5.397, 2.11, 22.04], [6.496, 0.398, 20.425], [3.985, 0.101, 19.965], [5.319, 9.181, 19.924], [1.62, 0.441, 16.453], [2.679, 2.102, 22.226], [7.593, 0.731, 18.604], [1.563, 7.354, 22.502], [9.4, 9.108, 23.604], [9.146, 4.075, 17.218], [7.923, 5.608, 22.224], [1.45, 8.846, 18.455], [4.153, 3.99, 19.83], [8.254, 7.358, 24.038], [6.808, 3.859, 22.522], [10.649, 9.108, 22.016], [3.856, 7.66, 20.526], [1.147, 0.445, 20.411], [1.32, 7.404, 20.419], [5.531, 3.321, 16.703], [2.064, 4.168, 14.703], [8.149, -0.065, 13.73], [5.21, 9.274, 15.753], [7.526, 7.509, 12.179], [2.751, 7.446, 15.941], [5.712, 6.223, 18.312], [1.858, 2.967, 16.603], [10.66, 10.157, 15.786], [3.18, 2.013, 18.36], [6.476, 0.602, 14.081], [7.959, 5.982, 14.175], [2.928, 6.136, 18.707], [7.559, 3.442, 11.565], [9.748, 9.738, 17.062], [2.658, 7.832, 19.089], [9.622, 0.564, 14.681], [5.599, 0.312, 15.586], [7.391, 4.492, 16.296], [9.194, 2.236, 18.128]]}, "run_times": ["melt and quench of 2 cells with the learned potential PET-MAD, 64 runs (164 atoms): 2,254 to 5,257 s each on 4 vCPUs (AMD EPYC, Intel Xeon).", "r²SCAN relaxation, 126 runs (164 atoms): 85 to 1,202 s each on 16 vCPUs (AMD EPYC, Intel Xeon).", "HSE06 single point, 4 runs (164 atoms): 884 to 1,703 s each on 16 vCPUs (Intel Xeon)."]}